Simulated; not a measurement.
{"formula": "VRuAs", "space_group": "Pnma", "property": "magnetic ground state among collinear orders", "method": {"name": "r²SCAN", "program": "dft", "known_error": "On metals of V to Ni other than oxides and halides in our tests, it told rightly whether a magnet has a net moment or is an antiferromagnet in 82 of 96, made strong magnets' net moments 14% too large on average, and gave moments to 13 of 22 that have no magnetic order. Its competing phases and elements may have used any of our builds. Put on one zero, their energies agreed within 0.13 meV per atom in nine of ten, but about one magnetic run in fifty ended in another state."}, "notes": ["The moments are spins alone, and a site's is that within a sphere whose radius is about 0.4 of its atom's shortest bond.", "Plain r²SCAN's moments in the antiferromagnetic metals that we tested were about right where the measured ones are large, but 1 to 2 μB too high where those are about 2 μB or less. Plain r²SCAN also gives moments, small or large, to many metals that have no magnetic order.", "r²SCAN's large moments on V made several metals' volumes over 5% too large in our tests."], "caution": "Some of these results are doubtful; see the notes after them.", "structure": {"cell": {"a": 6.185, "b": 3.963, "c": 7.15}, "sites": [["V", "4c", 0.0243, 0.25, 0.1773], ["Ru", "4c", 0.1557, 0.25, 0.5543], ["As", "4c", 0.2665, 0.25, 0.8743]], "relaxed_in": "r²SCAN", "starting_structure": "a calculated one from the Open Quantum Materials Database"}, "values": {"magnetic_order": "antiferromagnetic", "kind_of_order_is_decided_in_this_method": true, "net_moment_μB_per_formula_unit": 0.0, "site_moments_μB": {"V": [1.82, -1.82], "Ru": [0.13, -0.13]}, "list_of_orders": [{"order": "the ground state's order (spins opposed in half of the V–V pairs at 3.24 Å, all at 4.96 Å and none at 5.05 Å)", "energy_meV_per_magnetic_atom": -93}, {"order": "spins opposed in 1/4 of the V–V pairs at 3.24 Å, half at 4.96 Å and all at 5.05 Å", "energy_meV_per_magnetic_atom": -71}, {"order": "spins opposed in half of the V–V pairs at 3.24 Å, all at 4.96 Å and all at 5.05 Å", "energy_meV_per_magnetic_atom": -34}, {"order": "spins opposed in half of the V–V pairs at 3.24 Å, half at 4.96 Å and half at 5.05 Å", "energy_meV_per_magnetic_atom": -17.1}, {"order": "parallel spins", "energy_meV_per_magnetic_atom": 0}, {"order": "spins opposed in all of the V–V pairs at 3.24 Å, none at 4.96 Å and all at 5.05 Å", "energy_meV_per_magnetic_atom": 53}]}, "ground_state": {"method": "r²SCAN", "program": "dft", "energy_above_hull_meV_per_atom": 18}, "notes_on_the_results": {"notes": ["By their coarse meshes of k-points, the list's energies can be several meV off.", "The crystal lies 18 meV per atom above another structure of this formula, one from OQMD in space group F-43m.", "Spins are parallel out to 3.23 Å, and opposed in all of the V–V pairs at 3.26 Å and in none at 3.96 Å. The spins form alternating (100) layers, 3.1 Å apart.", "This is the lowest state found from 14 collinear starts. The list's distances and energies, per V, are from rougher runs with fewer k-points, on the structure relaxed from parallel spins. With the two compared states relaxed and with the full k-points, this state lies 99 meV per V below parallel spins. The list leaves out further states, from −12.9 up."]}}